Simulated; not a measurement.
{"reaction": "SiF3(OH) → SiF2(OH) + F", "what": "Loss of F from trifluoro(hydroxy)silane as a radical, in the gas", "ligands": {"OH": "hydroxo"}, "about": "Each species is calculated as one uncharged molecule in vacuum, in its lowest form found, whatever its form in a real solid, liquid or vapour. Molecules are chosen to fill series, and some have never been made.", "series": ["Loss of F from MF3(OH) as a radical, in the gas", "Loss of X from Si(OH)X3 as a radical, in the gas", "Loss of F from SiF3Z as a radical, in the gas", "Loss of F from SiFₙ(OH)₄₋ₙ as a radical, in the gas"], "method": {"program": "The DFT code, in Gaussian basis sets, with all electrons and scalar relativity (X2C).", "structures": "Shapes, conformers and spins were searched with the learned potential OrbMol-v2. The lowest few of each spin were then relaxed in PBE0-D3(BJ), which also gave the harmonic vibrations. That used x2c-TZVPPall on C and H, and the energies' basis on other atoms.", "energies": "Single points on those structures, each with a search for lower electronic states, in x2c-TZVPPall (quadruple zeta from K on) with added diffuse functions, and with no counterpoise correction. Open shells are unrestricted, and so is a singlet where that lowers it. Each species has the spin that is lowest in ωB97M-V, which is the main method. ωB97M(2) is a double hybrid.", "CCSD(T)": "On restricted Hartree–Fock orbitals, in x2c-TZVPPall, plus MP2's change on going to x2c-QZVPPall with added diffuse functions. Hf to Hg instead have cc-pwCVTZ-PP and cc-pwCVQZ-PP, with core potentials. The valence is correlated, with any shells just under it, and the rest is frozen. It isn't extrapolated to a complete basis.", "thermal_terms": "An ideal gas at 1 bar, of rigid rotors with PBE0-D3(BJ)'s unscaled harmonic vibrations. The entropy of modes under about 100 cm⁻¹ is damped by Grimme's formula. Only one conformer counts, so entropies and free energies of floppy molecules are rough. All the methods share these terms, and the spin–orbit shift.", "charges_and_bond_orders": "Intrinsic charges and spin populations come from the DFT code's own form of intrinsic atomic orbitals, and bond orders are Wiberg–Mayer indices in similar orbitals.", "spin_orbit_coupling": "Only degenerate radicals' first-order lowering is counted, from their PBE0 orbitals, or for a free atom from the DFT code's built-in PBE atom."}, "check_against_measurements": "On 36 measured main-group bond enthalpies (nearly all to H, halogens or alkyls, and none of them to Ga or In), ωB97M-V is off by a mean of 10 kJ/mol (3.1%), and passes the marks that were set beforehand. Its changes between like molecules are 18% off, and 40 of the 40 clear ones have the right sign. The other methods' mean errors are PBE0-D3(BJ) 4.7% on 39, r²SCAN-D4 5.4% on 39, ωB97M(2) 3.3%, CCSD(T) 3.3% on 38. Cases that the two ωB97M functionals were probably fitted to don't count for those.", "check_of_the_search": "Of 139 random reactions that were searched again, with 2.5 times the effort and other random starts, 0 of 263 species and 2 of 32 saddles came out over 4 kJ/mol lower. The largest fall in a barrier was 41 kJ/mol (13%). The reaction enthalpies moved by a mean of 0.1 kJ/mol (0.04%). That leaves out 1 whose repeat hadn't ended.", "products_less_reactants": {"enthalpy_at_298_K_kJ_per_mol": {"ωB97M-V": 683.1, "PBE0-D3(BJ)": 655.5, "r²SCAN-D4": 664.6, "ωB97M(2)": 677.7, "CCSD(T)": 687.7}, "agreement": "The 5 values agree on its sign. They span 32 kJ/mol, or 5% of ωB97M-V's.", "its_parts_kJ_per_mol": {"ωB97M-V electronic energy": 691.2, "spin–orbit shift": -1.7, "PBE0-D3(BJ) zero-point energy": -10.7, "heating to 298 K": 4.3}, "PBE0-D3(BJ)_entropy_at_298_K_J_per_mol_K": 151, "ωB97M-V_Gibbs_energy_at_1_bar_kJ_per_mol": {"298 K": 638, "500 K": 607, "700 K": 576}, "D3(BJ)_dispersion's_part_of_PBE0's_value_kJ_per_mol": 1.5}, "the_broken_bond_in_PBE0-D3(BJ)": {"ligand": "F", "distances_Å": {"Si–F": 1.572}, "bond_order": 0.68, "relaxed_force_constant_N_per_m": 592, "ligand's_intrinsic_charge_e": -0.55, "ligand's_Bader_charge_e": -0.85, "electronic_energy_to_part_the_unrelaxed_fragments_kJ_per_mol": 666, "their_relaxation_afterwards_kJ_per_mol": {"the rest": -3, "the ligand": 0}}, "ceilings_on_the_rate": {"method": "A rough ceiling, as no path was searched: the equilibrium constant, times the rate at which the two products would rejoin if every collision of hard spheres 5 Å across did so, and at most kT/h. A barrier to rejoining, a change of spin or the need to line up makes the real rate lower, perhaps by powers of ten. It's the forward rate alone, in the high-pressure limit, so a small molecule at a reactor's pressure can be far slower, and a surface far faster. The rates aren't checked against measurements, and an error of 10 kJ/mol changes one 8-fold at 300 °C. The methods share their entropies, whose error can be tenfold too, and isn't in the spread.", "200 °C": {"log10_of_the_rate_per_s": {"ωB97M-V": -57.5, "PBE0-D3(BJ)": -54.5, "r²SCAN-D4": -55.5, "ωB97M(2)": -56.9, "CCSD(T)": -58.0}, "spread_across_methods_in_powers_of_ten": 3.6, "in_ωB97M-V": {"set_by": "the products' parting", "ΔH_kJ_per_mol": 684, "log10_of_the_prefactor_of_exp(−ΔH/RT)_per_s": 18.0}}, "300 °C": {"log10_of_the_rate_per_s": {"ωB97M-V": -44.4, "PBE0-D3(BJ)": -41.9, "r²SCAN-D4": -42.7, "ωB97M(2)": -43.9, "CCSD(T)": -44.8}, "spread_across_methods_in_powers_of_ten": 2.9, "in_ωB97M-V": {"set_by": "the products' parting", "ΔH_kJ_per_mol": 684, "log10_of_the_prefactor_of_exp(−ΔH/RT)_per_s": 18.0}}, "400 °C": {"log10_of_the_rate_per_s": {"ωB97M-V": -35.1, "PBE0-D3(BJ)": -33.0, "r²SCAN-D4": -33.7, "ωB97M(2)": -34.7, "CCSD(T)": -35.5}, "spread_across_methods_in_powers_of_ten": 2.5, "in_ωB97M-V": {"set_by": "the products' parting", "ΔH_kJ_per_mol": 685, "log10_of_the_prefactor_of_exp(−ΔH/RT)_per_s": 18.0}}}, "species": [{"species": "SiF3(OH)", "name": "trifluoro(hydroxy)silane", "formula": "HF3OSi", "spin": "singlet", "starts_relaxed": {"by the learned potential": 24, "by DFT, until clearly higher": 3}, "in_PBE0-D3(BJ)": {"bonds_to_the_centre": [{"ligand": "F", "count": 3, "distances_Å": {"Si–F": 1.572}, "bond_order": 0.68, "relaxed_force_constant_N_per_m": 592, "ligand's_intrinsic_charge_e": -0.55}, {"ligand": "OH", "count": 1, "distances_Å": {"Si–O": 1.604}, "bond_order": 0.84, "relaxed_force_constant_N_per_m": 560, "ligand's_intrinsic_charge_e": -0.43}], "angles_degrees": {"F–Si–F": [107, 109], "F–Si–O": [107, 112]}, "centre's_charge_e": {"intrinsic": 2.08, "Bader": 3.33}, "dipole_moment_D": 2.12, "highest_filled_level_eV": -10.75, "orbital_gap_eV": 10.05, "zero_point_energy_kJ_per_mol": 62.2, "entropy_at_298_K_J_per_mol_K": 316, "strongest_harmonic_infrared_bands_[cm⁻¹,km/mol]": [[805, 109], [986, 224], [1014, 248], [1041, 198], [3953, 139]], "atoms_Å": "Si 0.000 0.000 0.000; F -0.024 -1.378 -0.756; F -1.463 0.264 0.511; F 0.952 -0.120 1.235; O 0.551 1.193 -0.919; H 0.101 1.433 -1.728"}}, {"species": "SiF2(OH)", "name": "difluoro(hydroxo)silicon", "formula": "HF2OSi", "spin": "doublet", "⟨S²⟩_in_ωB97M-V": 0.751, "starts_relaxed": {"by the learned potential": 24, "by DFT, until clearly higher": 3}, "in_PBE0-D3(BJ)": {"bonds_to_the_centre": [{"ligand": "F", "count": 2, "distances_Å": {"Si–F": 1.584}, "bond_order": 0.71, "relaxed_force_constant_N_per_m": 548, "ligand's_intrinsic_charge_e": -0.55}, {"ligand": "OH", "count": 1, "distances_Å": {"Si–O": 1.626}, "bond_order": 0.89, "relaxed_force_constant_N_per_m": 492, "ligand's_intrinsic_charge_e": -0.43}], "angles_degrees": {"F–Si–F": [107], "F–Si–O": [106, 111]}, "centre's_charge_e": {"intrinsic": 1.53, "Bader": 2.51}, "centre's_intrinsic_spin_population": 0.79, "dipole_moment_D": 2.37, "highest_filled_level_eV": -7.16, "orbital_gap_eV": 4.26, "zero_point_energy_kJ_per_mol": 51.5, "entropy_at_298_K_J_per_mol_K": 308, "strongest_harmonic_infrared_bands_[cm⁻¹,km/mol]": [[186, 88], [787, 192], [938, 199], [966, 129], [3930, 133]], "atoms_Å": "Si 0.000 0.000 0.000; F -0.160 -1.575 -0.031; F -1.026 0.603 -1.056; O -0.386 0.449 1.515; H -0.358 1.379 1.740"}}, {"species": "F", "name": "fluorine atom", "formula": "F", "smiles": "[F]", "spin": "doublet", "⟨S²⟩_in_ωB97M-V": 0.752}], "run_times": ["search over shapes, conformers and spins, with the learned potential OrbMol-v2, 2 runs (5 to 6 atoms): 14 to 21 s each on 4 vCPUs (AMD EPYC).", "PBE0-D3(BJ) relaxations and vibrations, in the DFT code, 3 runs (1 to 6 atoms): 4 to 75 s each on 4 vCPUs (AMD EPYC).", "single points in four functionals, with PBE0's charges and bond orders, in the DFT code, 3 runs (1 to 6 atoms): 3 to 40 s each on 4 vCPUs (AMD EPYC).", "CCSD(T) in a triple-zeta basis, and MP2 in a quadruple-zeta one, in the DFT code (6 atoms): 9 s on 8 vCPUs (AMD EPYC).", "CCSD(T) in a triple-zeta basis, and MP2 in a quadruple-zeta one, in the DFT code, 2 runs (1 to 5 atoms): 4 to 30 s each on 4 vCPUs (AMD EPYC).", "PBE0-D3(BJ) single points of the two unrelaxed fragments, in the DFT code (5 atoms): 6 s on 4 vCPUs (AMD EPYC)."]}